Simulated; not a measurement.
{"formula": "BaMg3Pd", "space_group": "Pm-3m", "property": "magnetic ground state among collinear orders", "method": {"name": "r²SCAN", "program": "dft", "known_error": "On metals with no moment on V to Ni or in an f shell in our tests, it told rightly whether a magnet has a net moment or is an antiferromagnet in 4 of 7, gave moments to 7 of 18 that have no magnetic order, and made weak magnets' moments several times too large. Its competing phases and elements may have used any of our builds. Put on one zero, their energies agreed within 0.13 meV per atom in nine of ten, but about one magnetic run in fifty ended in another state."}, "notes": ["The moments are spins alone, and a site's is that within a sphere whose radius is about 0.4 of its atom's shortest bond.", "The polarisation is averaged over about 0.1 eV.", "r²SCAN can give a metal moments that are too large, or that the real one lacks, and can choose the wrong order."], "caution": "Some of these results are doubtful; see the notes after them.", "values": {"magnetic_order": "ferromagnetic", "kind_of_order_is_decided_in_this_method": true, "net_moment_μB_per_formula_unit": 0.49, "magnetisation_T": 0.041, "site_moments_μB": {"Ba": 0.14, "Pd": 0.08}, "spin_polarisation_at_fermi_level_percent": 30, "list_of_orders": [{"order": "parallel spins", "energy_meV_per_magnetic_atom": 0}, {"order": "no moments", "energy_meV_per_magnetic_atom": 58}]}, "structure": {"cell": {"a": 5.17}, "sites": [["Ba", "1a", 0, 0, 0], ["Mg", "3c", 0, 0.5, 0.5], ["Pd", "1b", 0.5, 0.5, 0.5]], "relaxed_in": "r²SCAN", "starting_structure": "a calculated one from the Alexandria database"}, "ground_state": {"method": "r²SCAN", "program": "dft", "energy_above_hull_meV_per_atom": 30}, "notes_on_the_results": {"notes": ["By their coarse meshes of k-points, the list's energies can be several meV off.", "This is the lowest state found from five collinear starts. The list's distances and energies, per Pd, are from rougher runs with fewer k-points, on the structure relaxed from parallel spins. With the full k-points, and relaxed only where that promised a gain, the best other state lies 62 meV per Pd higher. Most of the moment lies outside the spheres of the atoms that count as magnetic, so these energies aren't couplings between those atoms' spins."]}}